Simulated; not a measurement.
{"subject": "ZnTe with Sb on 1.56% of the Te sites (2.8×10²⁰ cm⁻³)", "series": ["Dopants on 1.56% of the Te sites of ZnTe (2.8×10²⁰ cm⁻³)", "Sb on Te in ZnTe"], "host": {"name": "ZnTe", "space_group": "F-43m", "conventional_vectors_ang": {"a": [6.081, 0.0, 0.0], "b": [0.0, 6.081, 0.0], "c": [0.0, 0.0, 6.081]}, "about": "Its lattice was relaxed beforehand in our DFT code, with r²SCAN+rVV10.", "conduction_edge_at": "Γ", "valence_edge_at": "Γ"}, "cell": {"about": "One neutral dopant in a periodic cell with the undoped lattice, so the dopants form an ordered array, all of them substitutional, with no pairs, clusters or compensating defects. It doesn't show whether so much can be dissolved, or how much of it would be active in a real sample. In particular, one neutral dopant can't form a negative DX centre by taking another's electron.", "formula": "Zn64Te63Sb", "nearest_dopants_apart_ang": 17.2, "vectors_ang": [[0.0, 12.163, 12.163], [12.163, 0.0, 12.163], [12.163, 12.163, 0.0]]}, "structure": {"method": "r²SCAN in VASP 6.6.1 (our patched build), on a k-mesh of 3×3×3, through Γ, with our own optimiser. PBEsol first relaxed 6 starts with no symmetry in a cell of 64 atoms: the dopant on its site, with its neighbours moved out or in, with a bond broken in either of two ways, and shaken. r²SCAN then relaxed the lowest few there, each with the symmetry that it nearly had, and the best once more with no symmetry and a bond stretched. The lowest, and up to three others that might be lower at this concentration, were then relaxed in this cell. A form with less symmetry is taken only if it's lower by about 0.03 eV. In r²SCAN, a dopant whose valence differs from the replaced atom's began with a moment, and unless one is given lost it, or was lower without it. A hybrid's own relaxation, which wasn't run, might trap a carrier that this leaves free.", "site": "Te site, beside 4 Zn", "point_group": "-43m", "keeps_the_site's_symmetry": true, "dopant's_move_ang": 0.0, "bonds_ang": ["Zn 2.563", "Zn 2.563", "Zn 2.563", "Zn 2.563"], "the_replaced_atom's_bonds_ang": ["Zn 2.633", "Zn 2.633", "Zn 2.633", "Zn 2.633"], "atoms_near_the_dopant_ang": ["Sb 0.000 0.000 0.000", "Zn -1.480 1.480 1.480", "Zn 1.480 -1.480 1.480", "Zn -1.480 -1.480 -1.480", "Zn 1.480 1.480 -1.480"]}, "lattice_strain": {"method": "r²SCAN in VASP 6.6.1 (our patched build): the doped cell's stress, less the undoped cell's and corrected for the plane waves' cutoff and the forces left on its atoms, over the host's stiffness. This is the strain that would free the cell, to first order, averaged over the dopant's orientations. It includes the free carriers' own effect. The bands below are at the undoped lattice, and the gap's further change is the undoped host's under this strain, in r²SCAN.", "known_error": "Against measured lattices, for 17 dopants in Si, Ge, diamond, GaAs, GaSb and two oxides, the median error in the strain over the dopants' density was 0.25 Å³, or 9%, with every sign right, which passed our check. In those oxides, Nb's in SrTiO₃ was 1% too large, and Sn's in In₂O₃ 37% too small. It has no layered host.", "mean_linear_strain_percent": -0.017, "linear_strain_over_the_dopants'_density_ang3": -0.6, "gap's_further_change_eV": 0.003}, "bands": {"method": "Each method is a self-consistent run in VASP 6.6.1 (our patched build) on the structure above, with a Gaussian smearing of 0.08 eV and no spin–orbit coupling. Our own script unfolds its orbitals by projecting them on the host's Bloch states. A doped cell's band edge is where most of the weight of the host's edge state has gone, so the dopant's own states may lie in the gap beyond it. Where the dopant splits degenerate states, an edge or valley is the mean of those that fold onto one k-point of the cell. Changes are from the same cell with no dopant, and an edge's own shift is against the mean potential at the cores of the host's atoms beyond the dopant's neighbours. A share on an atom is that of the weight within all the atoms' spheres. Carriers count as free where over half of their orbital (or 35%, if that gives a whole number of them) lies on the host's few states nearest the edge, or nearly all on its nearest dozen, and the edge itself holds some. Two filled orbitals that share one such state evenly count as one. The plane waves reach 430 eV, with the PAW files Sb_GW, Te_GW and Zn_GW. The undoped host's Fermi surface for that many carriers comes from fine k-meshes of its primitive cell, in the same method, at 0 K, and gives the rigid bands' values. The unfolded band's shift and slope at 4 pairs of k-points then give the values with the dopant, and those with the same carriers in a uniform background in its place. Those points lie away from the array's Bragg planes, on HSE06's surface for the nearest of 0.5, 1, 2 or 3 carriers in the cell. An ordered array also slows an orbital just by mixing in the host's states that it folds nearby, as a random alloy wouldn't. So the slope is divided by that which the same mixture of up to 14 of the nearest would have in the rigid bands. The Fermi level and the edges keep the array's repulsion between those states, except among nearly level ones, whose mean is taken. The optical mass is ne²/ε₀ωp², with ωp unscreened, so a measured plasma edge lies lower by about √ε∞. It has no enhancement by phonons. None of these functionals has the carriers' dynamical screening, which narrows a real doped crystal's gap, and only the hybrid has part of their exchange. The absorption edge is the lowest vertical transition that the carriers don't block, whether or not it's allowed, with no excitons or band tails. The band that holds no carriers is taken to shift as its edge does.", "known_error": "The masses missed our check against measured plasma energies: for 10 pairs of host and dopant, HSE06's median error was 32%, and the meta-GGAs' 19 to 34%. In HSE06, Mo in In₂O₃ got no mass, and counts as a miss. P in Ge was within 1%, Sn in In₂O₃ about 10% too light, C in GaAs 45% too heavy, and Nb in SrTiO₃ 65% too light. Two labs' masses for Al in ZnO themselves differ by a factor of 1.8. The rise of the absorption edge, or of the Fermi level over the valence edge, missed our check: for 10 donors in oxides and GaN, HSE06's was always above the measured one, by a median of 0.24 eV, or 82%, and the meta-GGAs' by 0.23 to 0.29 eV. It had the right order in 39 of the 41 pairs of one lab's samples that differ by over 0.05 eV. The gap's narrowing by carriers missed our check: for Si in β-Ga₂O₃ and Zn in GaAs, HSE06 gave only about 12% of that inferred from measurements, and the meta-GGAs about 5%. Which of a dopant's carriers are bound, and its own levels, weren't checked against measurements, and one dopant in a cell can't be a mixture of charge states. Mo on 6.25% of In₂O₃'s In sites has no free electrons here in HSE06, though measured Mo-doped films have 2 to 5×10²⁰ cm⁻³. In our tests on F in ZnO and Al in Si, a cutoff of 620 eV with finer grids moved the meta-GGAs' change of gap, Fermi level and mass by at most 1%. For Al in 54 atoms of Si, a finer k-mesh moved HSE06's by 3%, 1% and under 1%. The array's shape matters. For 147 dopants in two shapes of cell, scaled to one concentration, r²SCAN's change of gap differed by a median of 0.012 eV (28% of it), and for one in ten by over 0.04 eV, or more than its own size. Between two shapes of cell, for 120 donors and acceptors in r²SCAN, the dopant's effect on the Fermi level differed by a median of 0.006 eV (2% of its depth), and for one in ten by over 0.04 eV (9%). Its effect on the mass differed by under 4% of the mass for nine in ten. ", "r²SCAN, a meta-GGA": {"k_mesh": "3×3×3, through Γ", "spin": "It was started with a moment, and lost it.", "outcome": "Each dopant gives 1 free hole to the host's valence band, or 2.8×10²⁰ cm⁻³.", "undoped_gap_eV": 1.861, "gap_change_eV": -0.081, "conduction_edge": {"shift_eV": 0.029, "weight_kept_percent": 99, "on_the_dopant_percent": 0.5}, "valence_edge": {"shift_eV": 0.111, "weight_kept_percent": 80, "on_the_dopant_percent": 11.0, "split_between": [{"shift_eV": -0.242, "weight_percent": 19}, {"shift_eV": 0.111, "weight_percent": 80}]}, "next_valleys": [{"band": "conduction", "at": "L", "from_the_edge_when_undoped_eV": 0.355, "change_eV": -0.007}], "free_holes": {"with_the_dopant": {"fermi_level_below_the_valence_edge_eV": 0.089, "fermi_level_below_the_conduction_edge_eV": 1.869, "optical_mass_in_electron_masses": 0.571, "unscreened_plasma_energy_eV": 0.819}, "undoped_in_a_uniform_background": {"gap_change_eV": 0.005, "fermi_level_below_the_valence_edge_eV": 0.102, "absorption_edge's_rise_eV": 0.184, "optical_mass_in_electron_masses": 0.498, "unscreened_plasma_energy_eV": 0.877}, "undoped_with_rigid_bands": {"fermi_level_below_the_valence_edge_eV": 0.102, "absorption_edge's_rise_eV": 0.179, "optical_mass_in_electron_masses": 0.497, "unscreened_plasma_energy_eV": 0.878, "states_at_the_fermi_level_per_eV_cm3": 4.2e+21}, "rigid_bands'_change_with_spin_orbit_coupling": {"fermi_level's_depth_eV": 0.095, "optical_mass_percent": 7}}, "band_at_the_fermi_surface": {"slope_over_the_undoped_band's": 0.87, "at_each_pair_of_k_points": [0.88, 0.86, 0.87, 0.87], "with_only_the_seven_nearest_put_down_to_the_array": 0.88, "with_the_array's_own_slowing": 0.71, "weight_kept_percent": 70, "on_the_dopant_percent": 13.0, "mostly_in_its_shell": "p", "on_the_replaced_atom_when_undoped_percent": 1.3}, "notes": ["The mass with the dopant is rough, and may change much with the cell, since the band keeps only 70% of its weight at the sampled k-points."]}, "TASK, a meta-GGA made for band gaps": {"k_mesh": "3×3×3, through Γ", "spin": "It was started with a moment, and lost it.", "outcome": "The dopant mixes so strongly with the host's valence band that its holes are neither clearly free nor clearly bound, so they are given no number, Fermi level or mass.", "undoped_gap_eV": 2.624, "conduction_edge": {"shift_eV": 0.026, "weight_kept_percent": 98, "on_the_dopant_percent": 0.4}, "valence_edge": {"note": "It isn't well defined, since the dopant spreads its weight over levels that lie well apart.", "split_between": [{"shift_eV": -0.246, "weight_percent": 21}, {"shift_eV": 0.123, "weight_percent": 78}]}, "next_valleys": [{"band": "conduction", "at": "L", "from_the_edge_when_undoped_eV": 0.262, "change_eV": -0.006}], "valence_band_at_the_level_that_one_hole_for_each_dopant_would_reach": {"slope_over_the_undoped_band's": 0.84, "at_each_pair_of_k_points": [0.85, 0.82, 0.85, 0.85], "with_only_the_seven_nearest_put_down_to_the_array": 0.86, "with_the_array's_own_slowing": 0.68, "weight_kept_percent": 67, "on_the_dopant_percent": 14.0, "mostly_in_its_shell": "p", "on_the_replaced_atom_when_undoped_percent": 1.3}}, "LAK, a meta-GGA made for gaps and bonding": {"k_mesh": "3×3×3, through Γ", "spin": "It was started with a moment, and lost it.", "outcome": "The dopant mixes so strongly with the host's valence band that its holes are neither clearly free nor clearly bound, so they are given no number, Fermi level or mass.", "undoped_gap_eV": 2.135, "conduction_edge": {"shift_eV": 0.027, "weight_kept_percent": 98, "on_the_dopant_percent": 0.4}, "valence_edge": {"note": "It isn't well defined, since the dopant spreads its weight over levels that lie well apart.", "split_between": [{"shift_eV": -0.234, "weight_percent": 21}, {"shift_eV": 0.12, "weight_percent": 78}]}, "next_valleys": [{"band": "conduction", "at": "L", "from_the_edge_when_undoped_eV": 0.255, "change_eV": -0.005}], "valence_band_at_the_level_that_one_hole_for_each_dopant_would_reach": {"slope_over_the_undoped_band's": 0.85, "at_each_pair_of_k_points": [0.86, 0.83, 0.86, 0.86], "with_only_the_seven_nearest_put_down_to_the_array": 0.87, "with_the_array's_own_slowing": 0.69, "weight_kept_percent": 67, "on_the_dopant_percent": 14.0, "mostly_in_its_shell": "p", "on_the_replaced_atom_when_undoped_percent": 1.3}}, "no_result": {"HSE06": "It wasn't run in this cell."}}, "run_times": ["PBEsol relaxation of a doped cell in VASP, 6 runs (64 atoms): 254 to 751 s each on 16 vCPUs (AMD EPYC, Intel Xeon).", "r²SCAN relaxation of a doped cell in VASP, 3 runs (64 to 128 atoms): 1,278 to 9,151 s each on 32 vCPUs (AMD EPYC, Intel Xeon).", "r²SCAN bands of the doped cell in VASP, 2 runs (128 atoms): 6,400 to 7,280 s each on 32 vCPUs (AMD EPYC).", "r²SCAN relaxation of a doped cell in VASP (128 atoms): 6,066 s on 60 vCPUs (AMD EPYC).", "r²SCAN bands of the undoped cell in VASP (128 atoms): 4,540 s on 32 vCPUs (AMD EPYC).", "r²SCAN bands of the undoped cell with carriers in a uniform background in VASP (128 atoms): 3,368 s on 32 vCPUs (AMD EPYC).", "TASK bands of the doped cell in VASP (128 atoms): 12,424 s on 32 vCPUs (AMD EPYC).", "TASK bands of the undoped cell in VASP (128 atoms): 17,679 s on 32 vCPUs (AMD EPYC).", "TASK bands of the undoped cell with carriers in a uniform background in VASP (128 atoms): 21,939 s on 32 vCPUs (AMD EPYC).", "LAK bands of the doped cell in VASP (128 atoms): 10,762 s on 32 vCPUs (AMD EPYC).", "LAK bands of the undoped cell in VASP (128 atoms): 4,153 s on 32 vCPUs (AMD EPYC).", "LAK bands of the undoped cell with carriers in a uniform background in VASP (128 atoms): 3,407 s on 32 vCPUs (AMD EPYC).", "r²SCAN stress of the doped cell in VASP (128 atoms): 10,519 s on 60 vCPUs (AMD EPYC).", "r²SCAN stress of the undoped cell in VASP (128 atoms): 4,585 s on 60 vCPUs (Intel Xeon)."]}